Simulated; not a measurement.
{"formula": "InAl3Sb4", "space_group": "P-43m", "property": "relaxed structure and formation energy", "method": {"name": "r²SCAN+rVV10", "program": "dft", "known_error": "On compounds with a large volume per atom in our tests, it missed measured formation enthalpies by 0.06 eV per atom and volumes by 1.7% on average. Its competing phases and elements may have used one too. Put on one zero, their energies agreed within 0.13 meV per atom in nine of ten, but about one magnetic run in fifty ended in another state."}, "notes": ["A learned potential took the relaxation's first steps, and DFT finished it. No distortion of lower symmetry was looked for, except any that an order of spins or orbitals brings, so the crystal may be unstable against one.", "The values with spin–orbit coupling rest on a further run, with no atom moved. All the others leave it out.", "The hull is built from a list of measured and predicted phases of these elements, in the same method. Most of those were relaxed by a learned potential and then loosely by DFT, which in a few left the potential's cell as it was.", "The formation energy is relative to fcc In, fcc Al and rhombohedral Sb.", "Our list of phases has no other structure of this formula, so none was compared.", "Without spin–orbit coupling, a narrow gap in r²SCAN+rVV10 of a compound of Sb, Te, Hg or Tl can be too wide as well as too narrow.", "With spin–orbit coupling a gap in r²SCAN+rVV10 is usually too narrow, so it needn't be nearer the real one than the gap without."], "structure": {"cell": {"a": 6.245}, "sites": [["In", "1a", 0, 0, 0], ["Al", "3c", 0, 0.5, 0.5], ["Sb", "4e", 0.2582, 0.2582, 0.2582]], "relaxed_in": "r²SCAN+rVV10", "before_relaxation": {"source": "an ordered model of a disordered alloy, made by putting other elements into a structure from the Materials Project or the Crystallography Open Database and relaxing it with the learned potential PET-OMat", "space_group": "P-43m", "cell": {"a": 6.328}, "sites": [["In", "1a", 0, 0, 0], ["Al", "3c", 0, 0.5, 0.5], ["Sb", "4e", 0.2583, 0.2583, 0.2583]]}}, "values": {"formation_energy_eV_per_atom": -0.223, "energy_above_hull_meV_per_atom": 6, "cohesive_energy_eV_per_atom": 3.36, "band_gap_eV": 1.18, "gap_is_direct": true, "least_direct_gap_eV": 1.18, "density_g_per_cm3": 4.66, "volume_Å3_per_atom": 30.44, "magnetic_order": "none", "formation_energy_with_spin_orbit_eV_per_atom": -0.223, "band_gap_with_spin_orbit_eV": 0.97, "least_direct_gap_with_spin_orbit_eV": 0.97, "dimensions_of_bonding": 3, "is_polar": false, "nearest_neighbours_Å": {"Al–Sb": 2.68, "In–Sb": 2.79}, "neighbours": {"In": "4 Sb at 2.79 Å [tetrahedron]", "Al": "4 Sb at 2.68 Å [tetrahedron]", "Sb": "3 Al at 2.68 Å and 1 In at 2.79 Å"}, "lowest_mixture_of_other_formulas": [{"formula": "AlSb", "space_group": "F-43m", "share_of_atoms": 0.5, "formation_energy_eV_per_atom": -0.238, "structure_is_from": "the Materials Project"}, {"formula": "InAlSb2", "space_group": "I-42d", "share_of_atoms": 0.5, "formation_energy_eV_per_atom": -0.221, "structure_is_from": "Alexandria"}], "energy_above_that_mixture_meV_per_atom": 6}, "notes_on_the_results": {"notes": ["No moments survive from a start with parallel spins.", "The band gap is direct, at Γ."]}, "run_times": {"relaxation_and_ground_state": ["The learned potential PET-MAD, first guess at the structure, which DFT may not use (8 atoms): 10 s on 4 vCPUs (AMD EPYC).", "r²SCAN+rVV10 single point, 3 runs (8 atoms): from 5 s (32 k-points) to 8 s (256 k-points) on 4 vCPUs (AMD EPYC), summing to 21 s.", "r²SCAN+rVV10 relaxation (8 atoms, 54 k-points, 5 steps): 8 s on 4 vCPUs (AMD EPYC).", "r²SCAN+rVV10 single point with band energies, 2 runs (8 atoms, 54 k-points): 6 s (bands at 2 k-points) and 9 s (bands at 19 k-points) on 4 vCPUs (AMD EPYC).", "r²SCAN+rVV10+SOC single point with band energies (8 atoms, 32 k-points, bands at 7 k-points): 12 s on 4 vCPUs (AMD EPYC).", "r²SCAN+rVV10+SOC single point with band energies (8 atoms, 32 k-points, with a search for the band edges over many further k-points): 8 s on 16 vCPUs (AMD EPYC).", "Together these used 6.5 vCPU-minutes."]}}